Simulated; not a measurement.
{"formula": "MgInCrO4", "space_group": "P4_122", "property": "band gap", "method": {"name": "HSE06, without phonons or spin–orbit coupling", "program": "dft", "known_error": "In our tests on 44 magnetic insulators of 3d metals, HSE06 missed the measured gap, mostly an edge of absorption, by 0.7 eV on average, and was usually too wide."}, "notes": ["Whether the gap is direct is judged in the zone of the magnetic cell, which is twice as large as the crystal's primitive cell and folds its bands.", "Excitations within a partly filled d shell can absorb light far below this gap.", "HSE06 with spin–orbit coupling isn't set up here for magnets.", "Spin–orbit coupling, which is left out, may change this gap.", "The remaining notes are on the crystal's structure and ground state.", "r²SCAN+U can choose the wrong magnetic order, or give one to a crystal that really has none."], "structure": {"cell": {"a": 6.13, "c": 8.595}, "sites": [["Mg", "4c", 0.2509, 0.2509, 0.375], ["In", "4a", 0, 0.2631, 0], ["Cr", "4b", 0.5, 0.2641, 0], ["O", "8d", 0.0283, 0.2661, 0.7481], ["O", "8d", 0.267, 0.4918, 0.9836]], "relaxed_in": "r²SCAN+U (U = 1 eV on Cr)", "starting_structure": "a calculated one from the Open Quantum Materials Database"}, "values": {"band_gap_eV": 4.13, "gap_type": "direct", "least_direct_gap_eV": 4.13, "band_gap_with_spin_orbit_eV": null, "sizes_of_the_largest_moments_within_atomic_spheres_μB": {"Cr": 2.49}}, "ground_state": {"method": "r²SCAN+U", "program": "dft", "energy_above_hull_meV_per_atom": 42, "band_gap_eV": 2.95, "magnetic_order": "antiferromagnetic"}, "run_times": {"this_property": ["HSE06 single point with band energies (56 atoms, 8 k-points, bands at 2 k-points, spin-polarised): 1.8 min on 32 vCPUs (Intel Xeon)."]}}